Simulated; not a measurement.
{"formula": "V4CrSi3", "space_group": "I4/mcm", "property": "relaxed structure and formation energy", "method": {"name": "r²SCAN", "program": "dft", "known_error": "On magnetic metals in our tests, it missed measured formation enthalpies by 0.08 eV per atom and volumes by 2% on average. Its competing phases and elements may have used any of our builds. Put on one zero, their energies agreed within 0.13 meV per atom in nine of ten, but about one magnetic run in fifty ended in another state."}, "notes": ["A learned potential took the relaxation's first steps, and DFT finished it. No distortion of lower symmetry was looked for, except any that an order of spins or orbitals brings, so the crystal may be unstable against one.", "The hull is built from a list of measured and predicted phases of these elements, in the same method. Most of those were relaxed by a learned potential and then loosely by DFT, which in a few left the potential's cell as it was.", "In our tests the cohesive energies of 22 transition metals missed by 0.4 eV per atom on average, and a compound carries its elements' errors in proportion.", "The states at the Fermi level are averaged over about 0.1 eV.", "A label such as Si1 counts that element's sites, in the structure's order.", "The formation energy is relative to bcc V, antiferromagnetic bcc Cr and diamond Si.", "Our list of phases has no other structure of this formula, so none was compared.", "r²SCAN puts the magnetic metals Cr, Fe and Co too low in energy beside many of their compounds, so one that has been made can seem unstable, most of all where that element is among its competing phases. In our tests, the formation energies of CoSb, Co₂P, Zr₂Co, HfCo₂, FeGe, FeSi and Cr₃Si lay about 0.1 to 0.2 eV per atom above measured ones, but those of Pt's alloys with Cr or Fe (CrPt₃, FePt, FePt₃ and Fe₃Pt) lay about as far below.", "r²SCAN can give a metal moments that are too large, or that the real one lacks, and can choose the wrong order."], "structure": {"cell": {"a": 9.312, "c": 4.678}, "sites": [["V", "16k", 0.0765, 0.2238, 0], ["Cr", "4b", 0, 0.5, 0.25], ["Si", "4a", 0, 0, 0.25], ["Si", "8h", 0.1641, 0.6641, 0]], "relaxed_in": "r²SCAN", "before_relaxation": {"source": "a guess, made by putting other elements into another crystal's structure, and relaxing or resizing it with learned potentials", "space_group": "I4/mcm", "cell": {"a": 9.26, "c": 4.67}, "sites": [["V", "16k", 0.0773, 0.2257, 0], ["Cr", "4b", 0, 0.5, 0.25], ["Si", "4a", 0, 0, 0.25], ["Si", "8h", 0.1624, 0.6624, 0]]}}, "values": {"formation_energy_eV_per_atom": -0.553, "energy_above_hull_meV_per_atom": 0, "cohesive_energy_eV_per_atom": 5.08, "band_gap_eV": 0.0, "states_at_fermi_level_per_eV_per_atom": 0.63, "unenhanced_sommerfeld_coefficient_mJ_per_K2_per_mol_of_atoms": 1.48, "density_g_per_cm3": 5.57, "volume_Å3_per_atom": 12.68, "magnetic_order": "antiferromagnetic", "kind_of_order_is_decided_in_this_method": true, "net_moment_μB_per_formula_unit": 0.0, "dimensions_of_bonding": 3, "is_polar": false, "nearest_neighbours_Å": {"Cr–Cr": 2.34, "Si–Si": 2.34, "Cr–Si": 2.46, "V–Si": 2.47}, "neighbours": {"V": "6 Si at 2.47 to 2.69 Å, 7 V at 2.63 to 3.11 Å and 2 Cr at 2.91 Å", "Cr": "2 Cr at 2.34 Å, 4 Si at 2.46 Å and 8 V at 2.91 Å", "Si1": "2 Si at 2.34 Å and 8 V at 2.49 Å", "Si2": "2 Cr at 2.46 Å and 8 V (2 at 2.47, 2 at 2.48 and 4 at 2.69 Å)"}, "lowest_mixture_of_other_formulas": [{"formula": "V5Si3", "space_group": "I4/mcm", "share_of_atoms": 0.7, "formation_energy_eV_per_atom": -0.622, "structure_is_from": "the Materials Project"}, {"formula": "V2Cr4Si5", "space_group": "Ibam", "share_of_atoms": 0.183, "formation_energy_eV_per_atom": -0.35, "structure_is_by_analogy": true}, {"formula": "VCr2Si", "space_group": "Fm-3m", "share_of_atoms": 0.117, "formation_energy_eV_per_atom": -0.346, "structure_is_by_analogy": true}], "energy_above_that_mixture_meV_per_atom": -13}, "notes_on_the_results": {"notes": ["The relaxed crystal is itself among the listed phases, one built by analogy with a form of Nb₄CrSi₃."]}, "run_times": {"relaxation_and_ground_state": ["The learned potential PET-OMat, first guess at the structure, which DFT may not use (16 atoms): 10 s on 4 vCPUs (AMD EPYC).", "r²SCAN single point, 5 runs (16 atoms): from 12 s (45 k-points, spin-polarised) to 36 s (192 k-points, spin-polarised, light settings) on 4 vCPUs (AMD EPYC), summing to 1.9 min.", "r²SCAN single point, 21 runs (spin-polarised): from 10 s (16 atoms, 320 k-points, light settings) to 77 s (32 atoms, 180 k-points, light settings) on 16 vCPUs (AMD EPYC), summing to 8.0 min.", "r²SCAN relaxation, 8 runs (spin-polarised): from 17 s (16 atoms, 160 k-points, 6 steps) to 39 s (16 atoms, 160 k-points, 8 steps) on 16 vCPUs (AMD EPYC), summing to 3.5 min.", "r²SCAN single point with band energies (32 atoms, 324 k-points, bands at 77 k-points, spin-polarised): 76 s on 16 vCPUs (AMD EPYC).", "Together these used 3.5 vCPU-hours."]}}